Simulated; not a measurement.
{"formula": "Zn3InGaO6", "space_group": "R3m", "property": "point defect", "of": {"defect": "O vacancy", "site": ["O", "3a", 0, 0, 0.3481]}, "method": {"name": "r²SCAN supercell at one k-point, searched from several starting structures in PBEsol, corrected for its size, and set against HSE06's band edges", "program": "VASP 6.6.1, with our DFT code for the band edges and the permittivity, and pydefect 0.10.1 for the correction", "known_error": "Seven anion vacancies' levels were 0.6 eV from measured ones on average; formation energies were 0.5 eV off for Schottky and Frenkel pairs, nearly all in halides, and a like calculation of neutral oxygen vacancies was 0.8 eV off."}, "notes": ["The remaining notes are on the crystal's structure and ground state.", "The gap of an oxide of Zn, Cd, In or tetravalent Sn in r²SCAN is often half the real one."], "caution": "Some of these results are doubtful; see the notes after them.", "structure": {"cell": {"a": 3.288, "c": 41.393}, "sites": [["Zn", "3a", 0, 0, 0], ["Zn", "3a", 0, 0, 0.1243], ["Zn", "3a", 0, 0, 0.5197], ["In", "3a", 0, 0, 0.2599], ["Ga", "3a", 0, 0, 0.3955], ["O", "3a", 0, 0, 0.0624], ["O", "3a", 0, 0, 0.1719], ["O", "3a", 0, 0, 0.3481], ["O", "3a", 0, 0, 0.4431], ["O", "3a", 0, 0, 0.5671], ["O", "3a", 0, 0, 0.9528]], "relaxed_in": "r²SCAN", "starting_structure": "a calculated one from the Materials Project"}, "values": {"host_band_gap_eV": 2.8, "stable_charges": null, "transition_levels": [{"charges": "+2/+1", "above_valence_band_eV": null, "below_conduction_band_eV": null}], "formation_energy_with_fermi_level_at_valence_band_top_eV": {"+2": -3.23, "+1": null}, "formation_energy_with_fermi_level_in_mid_gap_eV": -0.44, "growth_for_these_energies": {"favours_the_defect": "most", "chemical_potentials_from_elements_at_0_K_eV": {"O": -3.07}, "in_equilibrium_with": ["the phases into which the crystal would decompose, in its place", "solid In₂O₃ from the Materials Project", "solid InO from Alexandria"]}, "opposite_growth": {"chemical_potentials_from_elements_at_0_K_eV": {"O": -1.1}, "in_equilibrium_with": ["the phases into which the crystal would decompose, in its place", "O₂ gas at 1000 K and 1 bar"], "adds_to_formation_energy_eV": 1.97}}, "ground_state": {"method": "r²SCAN", "program": "our DFT code", "energy_above_hull_meV_per_atom": 14, "magnetic_order": "none"}, "notes_on_the_results": {"notes": ["Charges from +2 to 0 were calculated, in a supercell of 99 atoms whose images lie 9.9 Å apart. There, at one mean-value k-point, away from Γ, VASP relaxed nine defect structures with PBEsol, and then, with r²SCAN, the best at each charge that the defect held. A relaxation stops, often at its first step in the second functional, once it is predicted to gain under 4 meV more in the first or 8 meV in the second, and that gain is counted. One that runs out of steps may have up to 50 meV left. The size correction (after Kumagai and Oba) uses a static permittivity of 9.6 to 11.5 by axis. Of three sites it is on the one that is lowest at a charge of +2, by 0.65 and 1.86 eV in PBEsol. Its other charges were started only there, and on another site its levels may differ. Of the six sites that O has, only three were calculated.", "Aligned by the mean electrostatic potential, HSE06's valence-band top lies 0.92 eV below r²SCAN's, and its conduction-band bottom 0.32 eV above r²SCAN's, whose gap is 1.55 eV with the supercell's settings. Unless it is said below, a deep level stays put while those edges move, so its depth changes by that edge's shift.", "The level (+2/+1) isn't settled: at a charge of +1, the search for a trapped electron found only one that has at most a quarter of its orbital on any one atom, and whose depth this method can't give. Whatever that state's energy, the charges +2 and 0 cross 2.39 eV above the valence-band top and 0.41 eV below the conduction-band bottom.", "At a charge of +2, its nearest Ga (at first 1.96 Å away) moves about 0.4 Å outwards, and its 3 nearest Zn (at first 1.99 Å away) move about 0.35 Å outwards. At a charge of 0, its nearest Ga (at first 1.96 Å away) moves about 0.3 Å outwards, and its 3 nearest Zn (at first 1.99 Å away) move about 0.3 Å inwards.", "These energies put the crystal 14 meV per atom above its competing phases of other formulas, which is within the functional's error, so it is taken as level with them, which narrows the chemical potentials' range or fixes them.", "No run was made at a negative charge, since the search stops where PBEsol shows no level of the defect's own for more electrons, so such a state isn't ruled out.", "These further numbers aren't settled. A state at a charge of +1 isn't counted, since a carrier might trap itself more deeply. If it is counted, then by r²SCAN's own states, at +2, +1 and 0, the metastable (+2/+1) lies 0.25 eV below the conduction-band bottom. At a charge of +1 the search for a trapped electron found one that is bound by 0.38 eV, but only 12% of it lies on its leading atom. The distortion that traps the electron costs 1.11 eV, so that its light would peak at 1.31 eV.", "Whether a charge more negative than +1 is stable isn't known, since that turns on an energy that this method can't give.", "These numbers aren't settled, and are only for information. The charges that came out stable are +2 and 0. With the Fermi level at the valence-band top, the formation energy came out at −0.56 eV or less at a charge of +1 and 1.54 eV at 0. A bound isn't a run's energy, but that of the next charge with a weakly bound carrier added. Counted from the valence-band top, the runs put the level (+2/0) at 2.39 eV.", "O₂ is taken as no richer than at 1000 K and 1 bar, and all else is at 0 K. With the Fermi level less than 1.62 eV above the valence-band top its energy is below zero, so it would form until it had pushed the Fermi level back.", "HSE06 often makes so wide a gap too narrow, by a few tenths of an eV or, in the widest, by over 2 eV, so levels may lie further from one edge or both than is given, and one just inside the true gap may be missed. The edges' error also passes into the formation energies of charged states, and of those with a shallow or localised carrier."]}, "run_times": {"this_property": ["Our DFT code, r²SCAN single point (11 atoms, 100 k-points): 7 s on 4 vCPUs (Intel Xeon Platinum 8488C).", "Our DFT code, HSE06 single point with band energies (11 atoms, 100 k-points, bands at 1 k-point): 48 s on 16 vCPUs (AMD EPYC).", "Our DFT code, r²SCAN single point with band energies (11 atoms, 169 k-points, bands at 4 k-points): 10 s on 4 vCPUs (AMD EPYC).", "Our DFT code, r²SCAN DFPT Γ-point phonons, permittivity and Born charges with their ground state (11 atoms, 128 k-points, further k-points of its own for the field's response): 62 s on 16 vCPUs (AMD EPYC).", "pydefect, finite-size charge corrections, 11 runs: 2 to 4 s each on 4 vCPUs, summing to 31 s.", "Its runs, timed or not, include those on the perfect crystal, and any on an element, but not those behind its hull of competing phases."]}}